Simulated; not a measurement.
{"formula": "La4NiSi3", "space_group": "Pmm2", "property": "band gap", "method": {"name": "HSE06, without phonons or spin–orbit coupling", "program": "dft", "known_error": "In our tests HSE06 closed several narrow gaps, of up to 0.3 eV, and an optical one of 0.75 eV. A zero can also be false where the real crystal has a lower symmetry."}, "caution": "The crystal's structure or ground state is in some doubt; see the notes after the results.", "structure": {"cell": {"a": 4.075, "b": 4.456, "c": 11.192}, "sites": [["La", "1a", 0, 0, 0], ["La", "1b", 0, 0.5, 0.4891], ["La", "1c", 0.5, 0, 0.7093], ["La", "1d", 0.5, 0.5, 0.2162], ["Ni", "1a", 0, 0, 0.3053], ["Si", "1b", 0, 0.5, 0.7884], ["Si", "1c", 0.5, 0, 0.4102], ["Si", "1d", 0.5, 0.5, 0.9197]], "relaxed_in": "r²SCAN", "starting_structure": "a calculated one from the Alexandria database"}, "values": {"band_gap_eV": 0.0}, "ground_state": {"method": "r²SCAN", "program": "dft", "energy_above_hull_meV_per_atom": 79, "band_gap_eV": 0.0, "magnetic_order": "ferromagnetic", "kind_of_order_is_decided_in_this_method": false}, "notes_on_the_results": {"notes": ["Neither spin has a gap at the Fermi level in HSE06.", "The remaining notes are on the crystal's structure and ground state.", "The magnetic order is undecided, since a rougher run with opposed spins, which are slight within the atomic spheres, ended near or below parallel spins and wasn't followed up. DFT often gives a metal weak moments that the real one lacks, so this one's may not be real."]}, "run_times": {"this_property": ["HSE06 single point with band energies (8 atoms, 72 k-points, bands at 11 k-points, spin-polarised): 1.8 min on 16 vCPUs (AMD EPYC)."]}}